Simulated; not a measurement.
{"formula": "ZnP2", "space_group": "P2_1/c", "property": "point defect", "of": {"defect": "interstitial H"}, "method": {"name": "HSE06 supercell at one k-point, with the atoms relaxed from where r²SCAN left them after a search in PBEsol, and corrected for its size, with r²SCAN's changes of energy in a larger supercell of 96 atoms", "program": "VASP 6.6.1, with our DFT code for the band gap and the permittivities, and pydefect 0.10.1 for the correction", "known_error": "This sort of defect wasn't checked systematically, but donors' levels deeper than 0.1 eV were 0.3 eV from measured ones on average, and anion vacancies' 0.5 eV; those tests had no larger supercell and no relaxation in the hybrid."}, "notes": ["Charges from +1 to −1 were calculated, in a supercell of 48 atoms whose images lie 10.3 Å apart. There, at one mean-value k-point, away from Γ, VASP relaxed 39 defect structures with PBEsol, and then, with r²SCAN, the best at each charge that the defect held. A relaxation stops, often at its first step in the second functional, once it is predicted to gain under 4 meV more in the first or 8 meV in the second, and that gain is counted. One that runs out of steps may have up to 50 meV left. The size correction (after Kumagai and Oba) uses a static permittivity of 9.7 to 10.9 by axis.", "Only its likeliest places were calculated, so a lower one may have been missed. Only the nearest neighbours are listed, so longer bonds may be left out."], "caution": "Some of these results are doubtful; see the notes after them.", "structure": {"cell": {"a": 8.811, "b": 7.264, "c": 7.533, "beta": 102.34}, "sites": [["Zn", "4e", 0.082, 0.2471, 0.3945], ["Zn", "4e", 0.3923, 0.5962, 0.2243], ["P", "4e", 0.0766, 0.744, 0.8948], ["P", "4e", 0.2351, 0.5191, 0.44], ["P", "4e", 0.242, 0.5157, 0.9282], ["P", "4e", 0.3756, 0.573, 0.7165]], "relaxed_in": "r²SCAN", "starting_structure": "a calculated one from the Materials Project"}, "values": {"host_band_gap_eV": 1.44, "stable_charges": [1, -1], "transition_levels": [{"charges": "+1/-1", "above_valence_band_eV": 0.9, "below_conduction_band_eV": 0.53}]}, "ground_state": {"method": "r²SCAN", "program": "our DFT code", "energy_above_hull_meV_per_atom": 0, "magnetic_order": "none"}, "notes_on_the_results": {"notes": ["VASP then relaxed the perfect cell and three of the defect's structures in HSE06, on the same lattice. The perfect cell's atoms moved by up to 0.02 Å, which gained 0.05 eV, and the defect's structures were given the same moves beforehand. The valence-band top is the perfect cell's highest level, moved by r²SCAN's step from its k-point to the true top. The gap of 1.44 eV is HSE06's by our DFT code on r²SCAN's structure, less the 0.01 eV by which relaxing narrowed it at the cell's k-point.", "With r²SCAN, VASP also relaxed the states that are stable or nearly so in a larger supercell, of 96 atoms whose images lie 12.6 Å apart, and corrected them likewise. That changed their energies by −0.03 eV at +1, 0.00 eV at 0 and +0.07 eV at −1. HSE06 wasn't run in that cell, and its energies at those charges are given the same changes.", "As the Fermi level rises through the gap, the defect's charge goes from +1 to −1. (+1/−1) lies 0.90 eV above the valence-band top and 0.53 eV below the conduction-band bottom. It takes more than one electron at once (negative U), and there the charge 0 lies 0.29 eV higher.", "Counting from the valence-band top, the study from r²SCAN's energies, in HSE06's gap of 1.45 eV on r²SCAN's structure, has (+1/−1) at 0.88 eV.", "At a charge of +1, it has 1 P at 1.43 Å. At a charge of −1, it has 1 P at 1.46 Å, and one P atom has moved 0.7 Å towards it.", "The defect's own relaxation in HSE06 gained 0.02 eV at +1, 0.02 eV at 0 and 0.02 eV at −1.", "From H₂ gas at 1000 K and 1 bar, whatever else that would form, H⁺ costs 1.09 eV with the Fermi level at the valence-band top.", "The following capture's numbers are only for information, and aren't settled, since one of its two states isn't counted as stable. At a charge of 0 the defect can capture an electron from the conduction-band bottom, which frees 0.83 eV. The atoms then rearrange, by 8.9 amu^½ Å in mass-weighted distance, and give 0.97 eV to phonons, which is more than that, so it gives off no light. An atom moves by 1.5 Å or more, so that distance is too long if a like site lies nearer. By the forces that set off that motion, the phonons' mean energy is 7 meV, and so the Huang–Rhys factor is 130. The two states' parabolas cross 0.01 eV up, which is the classical barrier to capture without light. Any error in HSE06's gap passes into these energies. This capture is at the level (0/−1), 0.61 eV above the valence-band top and 0.83 eV below the conduction-band bottom. That isn't among the levels above, since the state at a charge of 0 misses being stable by 0.29 eV where it comes nearest. In that state, with one unpaired electron and 46% of the atoms' spin on four P, it has 1 P at 1.43 Å.", "Another form of this crystal is 1 meV per atom lower, so this one may be unstable to a distortion that this supercell can't hold.", "The remaining notes are on the crystal's structure and ground state.", "At its size, the gap in r²SCAN is typically 20 to 40% too narrow, by our tests, and can be under half the real one."]}, "run_times": {"this_property": ["Our DFT code, r²SCAN single point (24 atoms, 24 k-points): 12 s on 4 vCPUs (AMD EPYC).", "Our DFT code, HSE06 single point with band energies (24 atoms, 36 k-points, bands at 2 k-points): 2.0 min on 32 vCPUs (AMD EPYC).", "Our DFT code, r²SCAN single point with band energies (24 atoms, 40 k-points, bands at 4 k-points): 10 s on 16 vCPUs (AMD EPYC).", "Our DFT code, r²SCAN DFPT Γ-point phonons, permittivity and Born charges with their ground state (24 atoms, 54 k-points, 250-point k-mesh for the density and further k-points of its own for the field's response): 8.6 min on 16 vCPUs (AMD EPYC).", "pydefect, finite-size charge corrections, 44 runs: 2 to 4 s each on 4 vCPUs, summing to 1.7 min.", "Its runs, timed or not, include those on the perfect crystal, and the semilocal search for the defect's structures."]}}